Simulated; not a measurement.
{"formula": "Li2MgSi", "space_group": "P-43m", "property": "point defect", "of": {"defect": "Fe on Mg's site", "site": ["Mg", "3c", 0, 0.5, 0.5]}, "method": {"name": "r²SCAN supercell at one k-point, searched from several starting structures in PBEsol, corrected for its size, and set against HSE06's band edges", "program": "VASP 6.6.1, with our DFT code for the band edges and the permittivity, and pydefect 0.10.1 for the correction", "known_error": "Twenty-nine levels of Ti to Cu, nearly all in tetrahedral semiconductors, were 0.2 eV from measured ones on average, but both in gaps of over 3.5 eV were 0.8 too high; formation energies were 0.5 eV off for Schottky and Frenkel pairs, nearly all in halides, and a like calculation of neutral oxygen vacancies was 0.8 eV off."}, "notes": ["Aligned by the mean electrostatic potential, HSE06's valence-band top lies 0.18 eV below r²SCAN's, and its conduction-band bottom 0.04 eV below r²SCAN's, whose gap is 0.36 eV with the supercell's settings. Unless it is said below, a deep level stays put while those edges move, so its depth changes by that edge's shift.", "Where Fe has a partly filled d or f shell, its levels are less sure, since r²SCAN misplaces such a shell.", "The remaining notes are on the crystal's structure and ground state.", "A real form can lie above another if it is made at high pressure or temperature. DFT can also misrank two forms, as r²SCAN puts rutile above anatase, and hcp Co above bcc."], "caution": "Some of these results are doubtful; see the notes after them.", "structure": {"cell": {"a": 6.348}, "sites": [["Li", "1a", 0, 0, 0], ["Li", "3d", 0.5, 0, 0], ["Li", "4e", 0.227, 0.227, 0.227], ["Mg", "1b", 0.5, 0.5, 0.5], ["Mg", "3c", 0, 0.5, 0.5], ["Si", "4e", 0.7526, 0.7526, 0.7526]], "relaxed_in": "r²SCAN", "starting_structure": "a calculated one from the Materials Project"}, "values": {"host_band_gap_eV": 0.49, "stable_charges": [1, 0, -1], "transition_levels": [{"charges": "+1/0", "above_valence_band_eV": 0.18, "below_conduction_band_eV": 0.31}, {"charges": "0/-1", "above_valence_band_eV": 0.43, "below_conduction_band_eV": 0.07}], "formation_energy_with_fermi_level_at_valence_band_top_eV": {"+2": 1.55, "+1": 0.91, "0": 1.09, "-1": 1.52}, "formation_energy_with_fermi_level_in_mid_gap_eV": 1.09, "growth_for_these_energies": {"favours_the_defect": "most", "chemical_potentials_from_elements_at_0_K_eV": {"Fe": -0.15, "Mg": -0.2}, "in_equilibrium_with": ["solid Li₁₄MgSi₄ from the Materials Project", "solid Fe₃Si from our own calculations", "solid LiFe₆Si₄ (structure by analogy)"]}, "unpaired_electrons": {"+1": 5, "0": 4, "-1": 3}, "capture_of_a_carrier": {"charge_before": 1, "captures": "electron", "zero_phonon_line_eV": 0.31, "relaxation_energy_eV": 0.12, "mean_phonon_energy_meV": null, "huang_rhys_factor": null, "classical_barrier_to_nonradiative_capture_eV": null, "emission_peak_if_radiative_eV": 0.19, "emission_width_at_300_K_eV": 0.19}}, "ground_state": {"method": "r²SCAN", "program": "our DFT code", "energy_above_hull_meV_per_atom": 7, "magnetic_order": "none"}, "notes_on_the_results": {"notes": ["Charges from +4 to −2 were calculated, in a supercell of 64 atoms whose images lie 11.0 Å apart. There, at one mean-value k-point, away from Γ, VASP relaxed 35 defect structures with PBEsol, and then, with r²SCAN, the best at each charge that the defect held. A relaxation stops, often at its first step in the second functional, once it is predicted to gain under 4 meV more in the first or 8 meV in the second, and that gain is counted. One that runs out of steps may have up to 50 meV left. The size correction (after Kumagai and Oba) uses a static permittivity of 25, from our DFT code's perturbation theory with r²SCAN. That functional gives this crystal a direct gap of only 0.46 eV, so the permittivity is a rough one, from a coarse k-mesh that avoids the points of high symmetry. Of two sites it is on the one that is lowest at a charge of 0, by 0.32 eV in PBEsol. Its other charges were started only there, and on another site its levels may differ.", "At a charge of 0, with four unpaired electrons and 92% of the atoms' spin on one Fe, it has 4 Si at 2.58 to 2.62 Å, 8 Li at 2.63 to 3.18 Å and 2 Mg at 3.20 Å, where Mg had 4 Si at 2.76 Å, 8 Li at 2.84 to 3.17 Å and 2 Mg at 3.17 Å. At a charge of −1, with three unpaired electrons and 93% of the atoms' spin on one Fe, it has 8 Li at 2.62 to 3.17 Å, 4 Si at 2.64 to 2.71 Å and 2 Mg at 3.17 Å, where Mg had 4 Si at 2.76 Å, 8 Li at 2.84 to 3.17 Å and 2 Mg at 3.17 Å. At a charge of +1, with five unpaired electrons and 85% of the atoms' spin on one Fe, it has 4 Si at 2.57 Å, 8 Li at 2.64 to 3.20 Å and 2 Mg at 3.22 Å, where Mg had 4 Si at 2.76 Å, 8 Li at 2.84 to 3.17 Å and 2 Mg at 3.17 Å.", "At a charge of +1 the defect can capture an electron from the conduction-band bottom, which frees 0.31 eV. The atoms then move, by 0.6 amu^½ Å in mass-weighted distance, and give 0.12 eV to phonons, so the emission peaks at 0.19 eV. Of that relaxation, 0.08 eV is the correction for the cell's size, mostly for the ions' polarisation beyond it. The motion and its forces are only those within the cell. They relax too little within the cell for the phonons' energy to be told from noise, but by a classical estimate the band is 0.19 eV wide at half its height at 300 K. As it came, that energy is 38 meV, for a Huang–Rhys factor of 3.2, which is only for information. The two states' parabolas cross 0.07 eV up, which is the classical barrier to capture without light. Any error in HSE06's gap passes into these energies. This isn't the light of a transition within Fe's own d or f shells, which wasn't calculated. With so little relaxation the barrier can't be told from noise either. In our tests in GaN, this method's emission peaks were 0.15 to 0.9 eV too low.", "With the Fermi level at the valence-band top, the formation energy is 3.37 eV at a charge of +4 and 2.36 eV at +3. By these runs those charges are never stable, and in a larger cell the defect may not keep them.", "At a charge of +2, where it isn't stable, the last carriers may be the band's own, which only so small a cell holds near the defect. The level (0/−1) lies so near the conduction-band bottom that the charge −1 may not be stable. An electron that might trap itself beside it wasn't sought. Only the nearest neighbours are listed, so longer bonds may be left out.", "The remaining notes are on the crystal's structure and ground state.", "The crystal lies 7 meV per atom above another structure of this formula, one from our own calculations in space group P6_3mc.", "In r²SCAN, a gap as narrow as this crystal's is often half the real one, or less."]}, "run_times": {"this_property": ["Our DFT code, r²SCAN single point (16 atoms, 54 k-points): 8 s on 4 vCPUs (AMD EPYC).", "Our DFT code, HSE06 single point with band energies (16 atoms, 54 k-points, bands at 2 k-points): 37 s on 16 vCPUs (AMD EPYC).", "Our DFT code, r²SCAN single point with band energies (16 atoms, 5×5×5 k-mesh, bands at 4 k-points): 8 s on 4 vCPUs (AMD EPYC).", "Our DFT code, r²SCAN DFPT permittivity and Born charges with their ground state (16 atoms, 32 k-points): 2.0 min on 4 vCPUs (AMD EPYC).", "Our DFT code, r²SCAN DFPT Γ-point phonons with their ground state (16 atoms, 32 k-points): 2.8 min on 16 vCPUs (AMD EPYC).", "pydefect, finite-size charge corrections, 37 runs: 2 to 4 s each on 4 vCPUs, summing to 82 s.", "Its runs, timed or not, include those on the perfect crystal, and any on an element, but not those behind its hull of competing phases."]}}